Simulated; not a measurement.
{"formula": "CoRh3", "space_group": "P6_3/mmc", "property": "electric field gradients and quadrupole couplings", "method": {"name": "r²SCAN", "program": "dft", "known_error": "In our tests on 74 crystals, none a known magnet or with a U, 83 quadrupole couplings lay typically 10% from the measured ones, but small ones can be far off, and in four salts with nearly degenerate d orbitals Fe's Mössbauer splittings were mostly 1.6 to 3 times too large."}, "notes": ["The gradients are for atoms at rest. Vzz is the tensor's principal value of largest size. A coupling is the size of eQVzz/h, for the isotope's tabulated quadrupole moment Q (Stone, IAEA, INDC(NDS)-0833, 2021).", "The gradients are those of the magnetic state, whose order, uneven filling of the orbitals or slight distortion can give a site a gradient or an asymmetry that the structure's symmetry forbids. Where it makes a site's atoms differ, the largest is given. An NQR line leaves out the hyperfine field of that order, which would split it.", "The remaining notes are on the crystal's structure and ground state.", "r²SCAN puts the magnetic metals Cr, Fe and Co too low in energy beside many of their compounds, so one that has been made can seem unstable, most of all where that element is among its competing phases.", "r²SCAN can give a metal moments that are too large, or that the real one lacks, and can choose the wrong order."], "caution": "Some of these results are doubtful; see the notes after them.", "values": {"sites": {"Co": {"Vzz_1e21_V_per_m2": -0.26, "asymmetry": 0.0, "Vzz_axis": "along c", "isotope": "59Co", "quadrupole_coupling_size_MHz": 2.68, "highest_NQR_line_MHz": 0.574}, "Rh": {"Vzz_1e21_V_per_m2": -0.85, "asymmetry": 0.04}}}, "structure": {"cell": {"a": 5.334, "c": 4.294}, "sites": [["Co", "2c", "1/3", "2/3", 0.25], ["Rh", "6h", 0.8314, 0.6628, 0.25]], "relaxed_in": "r²SCAN", "starting_structure": "a calculated one from the Alexandria database"}, "ground_state": {"method": "r²SCAN", "program": "dft", "energy_above_hull_meV_per_atom": 16, "magnetic_order": "ferromagnetic"}, "notes_on_the_results": {"notes": ["At Co, a coarser mesh of k-points changes the gradient by 25%.", "By Löwdin's projections, Co's d orbitals hold 7.57 electrons, and dxy + dx²−y² − (dxz + dyz)/2 − dz² is +0.01, with z along the axis of Vzz. These counts move charge from anions to cations, so they compare only between sites with like neighbours, and to about 0.03 electron. A positive imbalance makes Vzz more positive, but uneven p orbitals, which aren't counted, often outweigh it.", "At Rh, a coarser mesh of k-points may change the gradient by up to a quarter, or by 0.04 × 10²¹ V/m² where it is small."]}, "run_times": {"this_property": ["r²SCAN single point with electric field gradients, 2 runs (8 atoms, spin-polarised): 71 s (4,275 k-points) and 88 s (2,160 k-points) on 16 vCPUs (Intel Xeon).", "r²SCAN single point (8 atoms, 972 k-points, spin-polarised): 2.5 min on 4 vCPUs (Intel Xeon).", "Together these used 52 vCPU-minutes."]}}